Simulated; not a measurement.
{"formula": "YRuGa4", "space_group": "P2_1/m", "property": "Bader charges", "method": {"name": "r²SCAN, with Bader's analysis of the density", "program": "our DFT code", "known_error": "In our tests on over 100 crystals, our DFT code's and VASP's mean charges of an element differed by 0.01 e in the median, and by about 0.3 e at most, in perchlorates, where our DFT code's match a calculation with all the electrons."}, "notes": ["Sites are numbered by element in the order of the structure's list, and are given only where an element's atoms differ by 0.05 e or more.", "A Bader charge is not an oxidation state: in a salt it's usually smaller, and in an alloy it also counts how the atoms share the space.", "Our own script averages the atoms' charges, and gives any maximum of the density on a bond between two like atoms of a non-metal or metalloid to those atoms.", "Electrons between the atoms, as in an electride, count as an atom's unless the density has a maximum there."], "values": {"mean_charges_e": {"Y": 1.62, "Ru": -0.97, "Ga": -0.16}, "charges_of_unlike_sites_e": {"Ga1": -0.43, "Ga2": -0.19, "Ga3": -0.01}, "mean_basin_volumes_Å3": {"Y": 15.6, "Ru": 19.7, "Ga": 17.6}}, "structure": {"cell": {"a": 4.228, "b": 6.272, "c": 8.15, "beta": 101.66}, "sites": [["Y", "2e", 0.4091, 0.25, 0.7695], ["Ru", "2e", 0.6667, 0.25, 0.444], ["Ga", "2a", 0, 0, 0], ["Ga", "2e", 0.5527, 0.25, 0.1372], ["Ga", "4f", 0.1338, 0.0463, 0.3603]], "relaxed_in": "r²SCAN", "starting_structure": "a calculated one from the Alexandria database"}, "ground_state": {"method": "r²SCAN", "program": "our DFT code", "energy_above_hull_meV_per_atom": 92, "magnetic_order": "none"}, "run_times": {"this_property": ["Our DFT code, r²SCAN single point with Bader charges (12 atoms, 400 k-points): 30 s on 16 vCPUs (Intel Xeon)."]}}